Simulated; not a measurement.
{"formula": "K2PmInCl6", "space_group": "R3", "property": "relaxed structure and formation energy", "method": {"name": "r²SCAN+rVV10", "program": "our DFT code"}, "notes": ["A learned potential took the relaxation's first steps, and DFT finished it. No distortion of lower symmetry was looked for, except any that an order of spins or orbitals brings, so the crystal may be unstable against one.", "The hull is built from a list of measured and predicted phases of these elements, in the same method. Most of those were relaxed by a learned potential and then loosely by DFT, which in a few left the potential's cell as it was.", "The density takes Pm's mass number as 145.", "A label such as K1 counts that element's sites, in the structure's order.", "The formation energy is relative to bcc K, double hcp Pm, fcc In and Cl₂ molecules.", "Our list of phases has no other structure of this formula, so none was compared.", "Pm is calculated as trivalent, with its 4f electrons held in the core, so their moment and levels are left out. Its PAW file is pslibrary's, regenerated with an added f projector that was set by agreement with VASP.", "Holding 4f in the core leaves false steps in formation energy from one lanthanide to the next. The energy above the hull mostly cancels these steps. A frozen 4f shell overstates the lanthanides' contraction. In our r²SCAN tests against measured cells, insulators' volumes were typically 2% too large with Pr or Nd and 1 to 2% too small with Dy to Tm, against 0.5% too large with Y, La or Lu.", "Promethium has no stable isotope, so this crystal is radioactive.", "The gap in r²SCAN+rVV10 is usually too narrow, but the 4f levels that are left out, above all Pr's and Tb's, can really lie inside a wide gap, and make the real one narrower still."], "values": {"formation_energy_eV_per_atom": -2.176, "energy_above_hull_meV_per_atom": 87, "band_gap_eV": 3.8, "gap_is_direct": false, "least_direct_gap_eV": 3.85, "density_g_per_cm3": 2.77, "volume_Å3_per_atom": 32.96, "magnetic_order_without_4f_moments": "none", "dimensions_of_bonding": 3, "is_polar": true, "nearest_neighbours_Å": {"Pm–Cl": 2.71, "In–Cl": 3.05, "K–Cl": 3.06}, "neighbours": {"K1": "6 Cl (3 at 3.06 and 3 at 3.19 Å) [KCl₆ octahedron, angles 73 to 108°]", "K2": "6 Cl (3 at 3.10 and 3 at 3.19 Å) [KCl₆ octahedron, angles 70 to 112°]", "Pm": "6 Cl (3 at 2.71 and 3 at 2.74 Å) [PmCl₆ octahedron, angles 84 to 97°]", "In": "6 Cl (3 at 3.05 and 3 at 3.21 Å) [InCl₆ octahedron, angles 83 to 105°]", "Cl1": "1 Pm at 2.71 Å, 2 K at 3.10 and 3.19 Å and 1 In at 3.21 Å", "Cl2": "1 Pm at 2.74 Å, 1 In at 3.05 Å and 2 K at 3.06 and 3.19 Å"}, "lowest_mixture_of_other_formulas": [{"formula": "K2PmCl5", "space_group": "Pnma", "share_of_atoms": 0.8, "formation_energy_eV_per_atom": -2.576, "structure_is_by_analogy": true}, {"formula": "In7Cl9", "space_group": "Pa-3", "share_of_atoms": 0.178, "formation_energy_eV_per_atom": -1.137, "structure_is_from": "the Materials Project"}, {"formula": "In", "share_of_atoms": 0.022}], "energy_above_that_mixture_meV_per_atom": 87}, "structure": {"cell": {"a": 7.726, "c": 19.123}, "sites": [["K", "3a", 0, 0, 0], ["K", "3a", 0, 0, 0.4853], ["Pm", "3a", 0, 0, 0.7008], ["In", "3a", 0, 0, 0.2137], ["Cl", "9b", 0.0102, 0.3897, 0.4393], ["Cl", "9b", 0.062, 0.6721, 0.2768]], "relaxed_in": "r²SCAN+rVV10", "before_relaxation": {"source": "a calculated one from the Alexandria database", "space_group": "R3", "cell": {"a": 7.776, "c": 20.293}, "sites": [["K", "3a", 0, 0, 0], ["K", "3a", 0, 0, 0.4898], ["Pm", "3a", 0, 0, 0.698], ["In", "3a", 0, 0, 0.2093], ["Cl", "9b", 0.0154, 0.3905, 0.4342], ["Cl", "9b", 0.0667, 0.6834, 0.2789]]}}, "notes_on_the_results": {"notes": ["Through its 6 Cl, Pm shares corners with 6 In. Through its 6 Cl, In shares corners with 6 Pm. That count leaves out K.", "No moments survive from a start with parallel spins.", "The band gap is indirect, from the zone-boundary point k = (0, 0, 1.5) to a point near k = (0.52, −0.11, 0.35). The least direct gap lies at the zone-boundary point k = (0, 0, 1.5). Here k is in the reciprocal axes of the conventional cell."], "on_the_method": {"known_error": "On compounds with a large volume per atom in our tests, it missed measured formation enthalpies by 0.06 eV per atom and volumes by 1.7% on average. Its competing phases and elements may have used any of our builds. Put on one zero, their energies agreed within 0.13 meV per atom in nine of ten, but about one magnetic run in fifty ended in another state."}}, "run_times": {"relaxation_and_ground_state": ["The learned potential PET-OMat, first guess at the structure, which DFT may not use (10 atoms): 15 s on 4 vCPUs (AMD EPYC).", "Our DFT code, r²SCAN+rVV10 single point (10 atoms, 3×3×3 k-mesh, spin-polarised): 8 s on 4 vCPUs (AMD EPYC).", "Our DFT code, r²SCAN+rVV10 relaxation (10 atoms, 3×3×3 k-mesh, 8 steps): 12 s on 4 vCPUs (AMD EPYC).", "Our DFT code, r²SCAN+rVV10 relaxation (10 atoms, 5×5×5 k-mesh, 2 steps): 6 s on 16 vCPUs (AMD EPYC).", "Our DFT code, r²SCAN+rVV10 single point with band energies, 2 runs (10 atoms, 3×3×3 k-mesh, bands at 48 k-points): 6 to 7 s each on 16 vCPUs (AMD EPYC).", "Our DFT code, r²SCAN+rVV10 single point with band energies (10 atoms, 3×3×3 k-mesh, bands at 30 k-points): 11 s on 4 vCPUs (AMD EPYC).", "Together these used 8.1 vCPU-minutes."]}}